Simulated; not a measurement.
{"formula": "Ba5Ti4TaO15", "space_group": "Cmmm", "property": "relaxed structure and formation energy", "method": {"name": "r²SCAN+U (U = 1.4 eV on Ti)", "program": "dft", "known_error": "On oxides and halides with a U in our tests, it missed measured formation enthalpies by 0.03 eV per atom and volumes by 1% on average. Its competing phases and elements may have used any of our builds. Put on one zero, their energies agreed within 0.13 meV per atom in nine of ten, but about one magnetic run in fifty ended in another state."}, "notes": ["A learned potential took the relaxation's first steps, and DFT finished it. No distortion of lower symmetry was looked for, except any that an order of spins or orbitals brings, so the crystal may be unstable against one.", "The values with spin–orbit coupling rest on a further run, with no atom moved and the spins started along c. All the others leave it out.", "The hull is built from a list of measured and predicted phases of these elements, in the same method. Most of those were relaxed by a learned potential and then loosely by DFT, which in a few left the potential's cell as it was.", "The energies of the metals with a U, and of O₂, F₂ and Cl₂, each have a shift that is fitted to measured formation enthalpies.", "The states at the Fermi level are averaged over about 0.1 eV.", "A label such as Ba1 counts that element's sites, in the structure's order.", "The formation energy is relative to bcc Ba, Ti's fitted energy, bcc Ta and O₂'s fitted energy.", "Our list of phases has no other structure of this formula, so none was compared.", "r²SCAN+U can choose the wrong magnetic order, or give one to a crystal that really has none."], "caution": "Some of these results are doubtful; see the notes after them.", "structure": {"cell": {"a": 5.705, "b": 28.545, "c": 4.016}, "sites": [["Ba", "2a", 0, 0, 0], ["Ba", "4i", 0, 0.2007, 0], ["Ba", "4i", 0, 0.3969, 0], ["Ti", "4j", 0, 0.1037, 0.5], ["Ti", "4j", 0, 0.2981, 0.5], ["Ta", "2c", 0.5, 0, 0.5], ["O", "2b", 0.5, 0, 0], ["O", "4f", 0.25, 0.25, 0.5], ["O", "4i", 0, 0.0994, 0], ["O", "4i", 0, 0.2999, 0], ["O", "8q", 0.2463, 0.4509, 0.5], ["O", "8q", 0.246, 0.1492, 0.5]], "relaxed_in": "r²SCAN+U (U = 1.4 eV on Ti)", "before_relaxation": {"source": "a guess, made by putting other elements into another crystal's structure, and relaxing or resizing it with learned potentials", "space_group": "Cmmm", "cell": {"a": 5.689, "b": 28.464, "c": 4.012}, "sites": [["Ba", "2a", 0, 0, 0], ["Ba", "4i", 0, 0.2006, 0], ["Ba", "4i", 0, 0.3974, 0], ["Ti", "4j", 0, 0.1035, 0.5], ["Ti", "4j", 0, 0.2985, 0.5], ["Ta", "2c", 0.5, 0, 0.5], ["O", "2b", 0.5, 0, 0], ["O", "4f", 0.25, 0.25, 0.5], ["O", "4i", 0, 0.0999, 0], ["O", "4i", 0, 0.2999, 0], ["O", "8q", 0.2475, 0.4506, 0.5], ["O", "8q", 0.2477, 0.1496, 0.5]]}}, "values": {"formation_energy_eV_per_atom": -3.402, "energy_above_hull_meV_per_atom": 3, "band_gap_eV": 0.0, "states_at_fermi_level_per_eV_per_atom": 0.09, "unenhanced_sommerfeld_coefficient_mJ_per_K2_per_mol_of_atoms": 0.22, "density_g_per_cm3": 6.6, "volume_Å3_per_atom": 13.08, "magnetic_order": "ferromagnetic", "kind_of_order_is_decided_in_this_method": false, "net_moment_μB_per_formula_unit": 1.0, "formation_energy_with_spin_orbit_eV_per_atom": -3.401, "band_gap_with_spin_orbit_eV": 0.0, "states_at_fermi_level_with_spin_orbit_per_eV_per_atom": 0.1, "dimensions_of_bonding": 3, "is_polar": false, "nearest_neighbours_Å": {"Ti–O": 1.91, "Ta–O": 1.98, "Ba–O": 2.77}, "neighbours": {"Ba1, Ba2 and Ba3": "12 O at 2.77 to 2.94 Å [BaO₁₂ cuboctahedron]", "Ti1 and Ti2": "6 O at 1.91 to 2.13 Å [TiO₆ octahedron, uneven bonds, angles 86 to 94°]", "Ta": "6 O (4 at 1.98 and 2 at 2.01 Å) [TaO₆ octahedron]", "O1": "2 Ta at 2.01 Å (180° apart) and 4 Ba (2 at 2.85 and 2 at 2.94 Å)", "O2, O3, O4 and O6": "2 Ti at 1.91 to 2.09 Å (173 to 180° apart) and 4 Ba at 2.77 to 2.89 Å", "O5": "1 Ta at 1.98 Å, 1 Ti at 2.13 Å (Ta–O–Ti 178°) and 4 Ba (2 at 2.84 and 2 at 2.90 Å)"}, "shortest_distances_of_other_pairs_Å": {"Ba–Ti": 3.42, "Ba–Ta": 3.49, "Ti–Ti": 3.96, "Ba–Ba": 3.99}, "lowest_mixture_of_other_formulas": [{"formula": "BaTiO3", "space_group": "R3m", "share_of_atoms": 0.6, "formation_energy_eV_per_atom": -3.412, "structure_is_from": "the Materials Project"}, {"formula": "Ba2TiTaO6", "space_group": "Immm", "share_of_atoms": 0.4, "formation_energy_eV_per_atom": -3.394, "structure_is_from": "OQMD"}], "energy_above_that_mixture_meV_per_atom": 3}, "notes_on_the_results": {"notes": ["Through its 12 O, Ba1 shares faces with 6 Ba, 4 Ti and 4 Ta, and corners with 12 Ba. Through its 12 O, Ba2 shares faces with 6 Ba and 8 Ti, and corners with 12 Ba. Through its 12 O, Ba3 shares faces with 6 Ba, 6 Ti and 2 Ta, and corners with 12 Ba. Through its 6 O, Ti1 shares faces with 8 Ba, and corners with 4 Ti (Ti–O–Ti 173 to 177°) and 2 Ta. Through its 6 O, Ti2 shares faces with 8 Ba, and corners with 6 Ti (Ti–O–Ti 177 to 180°). Through its 6 O, Ta shares faces with 8 Ba, and corners with 4 Ti and 2 Ta (Ta–O–Ta 180°).", "The relaxed crystal is itself among the listed phases, one built by analogy with a form of Ba₅Ti₄MoO₁₅.", "The magnetic order is undecided, since the lowest states are too close to rank with confidence.", "Occupations of the d shells' natural orbitals, out of 1 for each spin, with U = 1.4 eV on Ti: Ti1, majority 0.28, 0.27, 0.24, 0.22, 0.21 and minority 0.27 × 2, 0.16 × 3; Ti2, majority 0.35, 0.27, 0.26, 0.25, 0.23 and minority 0.26, 0.25, 0.15, 0.14, 0.13.", "The electrons with a U may settle in several states, and this is the lowest that a search found in this cell.", "Its Fermi level lies about 0.6 eV above a gap of about 2.3 eV, with 1 electron between them for every 25 atoms.", "The crystal comes out as a metal with its U, which suits insulators: a U favours moments, and an order of charges or orbitals that would open a gap can be missed."]}, "run_times": {"relaxation_and_ground_state": ["The learned potential PET-MAD, first guess at the structure, which DFT may not use (25 atoms): 18 s on 4 vCPUs (AMD EPYC).", "r²SCAN+U single point, 10 runs (25 atoms): from 15 s (25 k-points, spin-polarised, light settings) to 61 s (50 k-points, spin-polarised, light settings) on 4 vCPUs (AMD EPYC), summing to 5.0 min.", "r²SCAN+U single point, 12 runs: from 12 s (50 atoms, 25 k-points, spin-polarised, light settings) to 86 s (50 atoms, 160 k-points, spin-polarised) on 16 vCPUs (AMD EPYC), summing to 6.0 min.", "r²SCAN+U search for the lowest filling of the orbitals, 2 runs (25 atoms, 12 k-points, spin-polarised, light settings): 21 to 26 s each on 4 vCPUs (AMD EPYC).", "r²SCAN+U relaxation, 4 runs: from 23 s (25 atoms, 112 k-points, 6 steps) to 3.7 min (50 atoms, 160 k-points, spin-polarised, 6 steps) on 16 vCPUs (AMD EPYC), summing to 5.9 min.", "r²SCAN+U single point (25 atoms, 25 k-points, spin-polarised, light settings): 28 s on 4 vCPUs (AMD EPYC).", "r²SCAN+U single point with band energies, 2 runs (25 atoms, 320 k-points, spin-polarised): 36 s (bands at 9 k-points) and 53 s (bands at 125 k-points) on 16 vCPUs (AMD EPYC).", "r²SCAN+U single point with density of states (25 atoms, 50 k-points, 400-point k-mesh for the density of states, spin-polarised): 35 s on 16 vCPUs (AMD EPYC).", "r²SCAN+U+SOC single point with density of states (25 atoms, 50 k-points, 400-point k-mesh for the density of states): 84 s on 16 vCPUs (AMD EPYC).", "Together these used 4.5 vCPU-hours."]}}